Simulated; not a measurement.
{"formula": "CePu2O6", "space_group": "P-3m1", "property": "band gap", "method": {"name": "HSE06, without phonons or spin–orbit coupling", "program": "dft", "known_error": "We have no test on such magnets, and in our tests on four magnetic dioxides of actinides HSE06 missed the measured gap by 0.3 eV on average."}, "notes": ["The least direct gap is taken within one spin.", "HSE06 with spin–orbit coupling isn't set up here for magnets.", "Spin–orbit coupling, which is left out, splits a partly filled f shell, and may change this gap markedly.", "The remaining notes are on the crystal's structure and ground state.", "A partly filled 5f shell has several states in r²SCAN, and a calculation can end in one that is up to 0.1 eV per atom above the lowest, with another gap and another ranking of the magnetic orders.", "r²SCAN puts the filled 5f levels of plutonium too high and the empty ones too low, so the real gap may be much wider than r²SCAN's, as it was by 1.5 to 2 eV in our tests of three dioxides.", "r²SCAN can choose the wrong magnetic order, or give one to a crystal that really has none."], "caution": "The crystal's structure or ground state is in some doubt; see the notes after the results.", "values": {"band_gap_eV": 2.14, "gap_type": "indirect", "valence_top_at": "A", "conduction_bottom_at": "L", "least_direct_gap_eV": 2.49, "least_direct_gap_at": "A", "band_gap_with_spin_orbit_eV": null}, "structure": {"cell": {"a": 3.814, "c": 9.447}, "sites": [["Ce", "1a", 0, 0, 0], ["Pu", "2d", "1/3", "2/3", 0.3333], ["O", "2c", 0, 0, 0.2537], ["O", "2d", "1/3", "2/3", 0.0845], ["O", "2d", "1/3", "2/3", 0.5863]], "relaxed_in": "r²SCAN", "starting_structure": "a calculated one from the Alexandria database"}, "ground_state": {"method": "r²SCAN", "program": "dft", "energy_above_hull_meV_per_atom": 3, "band_gap_eV": 0.56, "band_gap_with_spin_orbit_eV": 0.44, "magnetic_order": "ferromagnetic", "kind_of_order_is_decided_in_this_method": false}, "notes_on_the_results": {"notes": ["Both edges belong to the majority spin.", "The remaining notes are on the crystal's structure and ground state.", "The ground state's moments on plutonium are the spins alone, without the orbital moments that spin–orbit coupling brings. The real moments on plutonium, and their order, may be quite different, or they may vanish.", "The magnetic order is undecided, since the lowest states are too close to rank with confidence.", "The gap depends on the order: in r²SCAN and on the same k-points, another state, with opposed spins and no net moment, has a gap that is 0.13 eV wider.", "A run with spin–orbit coupling can settle in several states, so it was started both afresh and from the saved density of a run without the coupling. The start from the density gives the values with the coupling, since it ended 139 meV per Pu atom below the fresh start, which had no gap, or one under 0.05 eV. These starts can't rule out a still lower state. Each run that read the density was on the DFT code, and its time includes a repeat of the run that saved it."]}, "run_times": {"this_property": ["HSE06 single point with band energies (9 atoms, 72 k-points, bands at 1 k-point, spin-polarised): 1.7 min on 16 vCPUs (Intel Xeon).", "PBEsol+U single point, 2 runs (9 atoms, 36 k-points, spin-polarised): 12 to 23 s each on 4 vCPUs (Intel Xeon).", "PBEsol+U search for the lowest filling of the orbitals (9 atoms, 36 k-points, spin-polarised, light settings): 2.4 min on 4 vCPUs (Intel Xeon).", "HSE06 single point with band energies, with its SCF unconverged, 2 runs (9 atoms, 72 k-points, bands at 1 k-point, spin-polarised): 76 s to 3.0 min each on 16 vCPUs (Intel Xeon).", "Together these used 1.8 vCPU-hours."]}}